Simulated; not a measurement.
{"formula": "CaBi2", "space_group": "Cmcm", "property": "sound speeds, the Debye temperature, and rough estimates of the thermal conductivity", "method": {"name": "Christoffel's equation for sound, starting from the crystal as relaxed in r²SCAN+D3", "program": "dft", "run_in": "r²SCAN+D3", "by_quantity": ["Debye temperature, longitudinal speed of sound, transverse speed of sound: r²SCAN+D3, from the elastic constants"], "in_general": "The elastic constants, from strained cells in the ground state's own method, give the speeds and the Debye temperature. Cahill's model gives the conductivity of a glass, and Slack's formula a rough one for the crystal, with no scattering calculated and the anharmonicity guessed from Poisson's ratio. In our test on 51 measured crystals, with r²SCAN's elastic constants, Slack's was typically off by a factor of 2.6, either way. The ground state's own program gives the stresses. Our own scripts fit the elastic constants to them, and apply the published formulas."}, "caution": "Some of these results are doubtful; see the notes after them.", "structure": {"cell": {"a": 4.723, "b": 17.155, "c": 4.496}, "sites": [["Ca", "4c", 0, 0.1003, 0.25], ["Bi", "4c", 0, 0.4359, 0.25], ["Bi", "4c", 0, 0.7418, 0.25]], "relaxed_in": "r²SCAN+D3", "starting_structure": "a measured one from the Crystallography Open Database"}, "values": {"longitudinal_sound_speed_of_a_polycrystal_in_km/s": 2.89, "shear_sound_speed_of_a_polycrystal_in_km/s": 1.55, "Debye_mean_of_the_sound_speeds_in_km/s": 1.72, "highest_sound_speed_in_any_direction_in_km/s": 3.3, "lowest_sound_speed_in_any_direction_in_km/s": 1.27, "acoustic_impedance_of_a_polycrystal_in_MRayl": 24.1, "Debye_temperature_from_the_elastic_constants_in_K": 164, "least_lattice_thermal_conductivity_at_300_K_by_Cahill's_model_in_W/(m_K)": 0.34, "lattice_thermal_conductivity_at_300_K_by_Slack's_formula_in_W/(m_K)": null}, "notes_on_the_results": {"notes": ["Sound, from the elastic constants by the DFT code's r²SCAN+D3: in a polycrystal 2.89 km/s lengthwise and 1.55 in shear, from a bulk modulus of 42.7 GPa, a shear modulus of 20.1 GPa and a density of 8.35 g/cm³. Its acoustic impedance is 24.1 MRayl.", "The three waves' speeds in km/s are 3.07, 1.92 and 1.27 along a; 2.70, 1.67 and 1.27 along b; 2.89, 1.92 and 1.67 along c. Over all directions they range from 1.27 to 3.30.", "Debye temperature: 164 K, from a mean speed of 1.72 km/s, which is over the single crystal's directions and weights the slowest waves most.", "Cahill's model gives 0.34 W/(m K) at 300 K for the conductivity that its lattice would have as a glass, which is roughly the least that it could have.", "In r²SCAN+D3 it is a metal, whose electrons carry and scatter heat, so Slack's estimate is left out.", "A strain moves atoms by up to 0.09 Å, so a constant may depend on the strain's size."]}, "run_times": {"this_calculation": ["r²SCAN+D3 relaxation in a fixed cell for the elastic constants, 7 runs (6 atoms, 2,940 k-points): from 37 s (3 steps) to 3.1 min (9 steps) on 16 vCPUs (AMD EPYC), summing to 12 min.", "r²SCAN+D3 single point for the elastic constants (6 atoms, 2,940 k-points): 12 s on 16 vCPUs (AMD EPYC).", "Together these used 3.3 vCPU-hours."]}}